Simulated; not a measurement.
{"material": "LaGa₂ on GaSb(110)", "family": "metallic compounds on III–V and II–VI semiconductors", "design": {"semiconductor": "GaSb", "face": "(110)", "contact": "LaGa2"}, "name": "LaGa₂ on GaSb(110)", "semiconductor": "GaSb", "semiconductor_face": "(110)", "contact": "LaGa2", "contact_structure": "relaxed from COD 8101139", "contact_space_group": "P6/mmm", "spin": "none, so any magnetic order is left out", "terminating_element": null, "segregated_element": null, "method": "Periodic cells of alternating semiconductor and contact, each with two interfaces and its own orientation of the contact, which takes the strain. The learned potential PET-MAD chose each cell's endings and arrangement. Our DFT code then relaxed all but the semiconductor's middle in r²SCAN (PAW, 480 eV). A barrier joins r²SCAN's Fermi level to the bulk's HSE06 band edges through the electrostatic potential in that middle, with spin–orbit coupling in the valence edge. It and the interface energy are means of the cell's two interfaces. The interface energy is against the bulk semiconductor and the strained contact, whose strain energy is the learned potential's, at the chemical potentials given, which are in the middle of any range that is left free, and against the pure element for any added atoms. That with no reservoir has each cell at the potentials that favour it least, of those that the two crystals allow. A relaxation has settled once its forces are under 0.12 eV/Å and the next step promises under 0.03 eV, or once they are under 0.35 eV/Å and two steps have gained under 0.03 eV.", "check_against_measurements": {"summary": "This method failed its comparison with measurements on such contacts. Against 47 published barriers of cleanly laid contacts on III–V crystals, nearly all pure metals and two on an antimony-covered face, it was 0.30 eV off (root mean square), and 0.19 eV too low on average. The difference between two contacts on one crystal was 0.22 eV off, which is worse than the 0.17 eV of predicting none, though the difference between two semiconductors under one metal did beat that. These compounds, the ordered alloys and interface energies are unchecked. So these values are this method's, and aren't known to be a real contact's.", "properties": {}}, "notes": ["every interface is clean and at 0 K; the search lets the outer 3 to 4 Å of each crystal mix, which for a reactive metal can take up most or all of the contact, as that may be only 11 Å thick", "the search is short and can miss the lowest arrangement, and the barriers have no image lowering or band bending", "the k-mesh is shifted to leave out the zone's centre, so states at a band's very edge aren't sampled; a negative barrier means that the Fermi level lies in the band, and its size is rough", "VASP supplied the band edges' small steps from the k-mesh to the true extrema, and the spin–orbit shift"], "caution": "Some of these results are doubtful; see the notes after them.", "electron_barrier_eV": 0.32, "hole_barrier_eV": 0.21, "hse06_band_gap_eV": 0.54, "interface_energy_J_per_m2": 0.48, "interface_energy_with_no_reservoir_J_per_m2": 0.6, "values_are": "means over the cells", "cells_without_a_result": 0, "barrier_standard_error_eV": 0.07, "barrier_standard_error_is": "from the 0.14 eV by which such a contact's cells usually scatter", "chemical_potentials_against_the_elements_eV": {"Ga": -0.23, "Sb": -0.23, "La": -2.0}, "cells": [{"contact_face": "(10-11)", "contact_strains_percent": [5.2, 0.9], "area_angstrom2": 106.4, "formula": "Ga82La20Sb52", "electron_barrier_eV": 0.47, "hole_barrier_eV": 0.07, "interface_energy_J_per_m2": 0.27, "rough_electron_barriers_at_the_semiconductors_upper_and_lower_faces_from_the_field_in_its_middle_eV": [0.25, 0.68], "k_mesh": [4, 2, 1], "largest_force_eV_per_angstrom": 0.061, "relaxation_settled": true, "thickest_mixed_layer_angstrom": 0.9, "contact_atoms": 55, "contact_atoms_over_3.6_angstrom_from_the_semiconductors": 33, "structure_from_the_learned_potential": {"lattice_angstrom": [[8.672, 0.0, 0.0], [0.0, 12.264, 0.0], [-3.187, 3.074, 40.021]], "species": ["La", "La", "La", "La", "Ga", "Ga", "Ga", "Ga", "Ga", "Ga", "Ga", "Ga", "La", "La", "La", "La", "Ga", "Ga", "Ga", "Ga", "Sb", "Sb", "Ga", "Ga", "Sb", "Sb", "Sb", "Sb", "Ga", "Ga", "Ga", "Ga", "Sb", "Sb", "Ga", "Ga", "Sb", "Sb", "Sb", "Sb", "Ga", "Ga", "Sb", "Sb", "Sb", "Sb", "Ga", "Ga", "Ga", "Ga", "Sb", "Sb", "Sb", "Sb", "Ga", "Ga", "Ga", "Ga", "Sb", "Sb", "Sb", "Sb", "Ga", "Ga", "Ga", "Ga", "Sb", "Sb", "Sb", "Sb", "Ga", "Ga", "Ga", "Ga", "Sb", "Sb", "Sb", "Sb", "Ga", "Ga", "Ga", "Ga", "Sb", "Sb", "Sb", "Sb", "Ga", "Ga", "Ga", "Ga", "Ga", "Ga", "Sb", "Ga", "Ga", "Sb", "Sb", "Sb", "Sb", "Sb", "Sb", "Sb", "Ga", "Ga", "Ga", "Ga", "Ga", "Ga", "Ga", "Ga", "Sb", "Sb", "Sb", "Sb", "Sb", "Sb", "Sb", "Sb", "La", "La", "La", "La", "Ga", "Ga", "Ga", "Ga", "Ga", "Ga", "Ga", "Ga", "La", "La", "La", "La", "Ga", "Ga", "Ga", "Ga", "Ga", "Ga", "Ga", "Ga", "La", "La", "La", "La", "Ga", "Ga", "Ga", "Ga", "Ga", "Ga", "Ga", "Ga"], "cartesian_positions_angstrom": [[2.034, 3.484, -16.853], [6.37, 3.483, -16.853], [8.464, 9.544, -16.801], [4.128, 9.543, -16.801], [4.153, 0.809, -16.441], [8.489, 0.809, -16.442], [2.006, 6.944, -16.203], [6.342, 6.944, -16.203], [8.565, 2.686, -14.71], [4.229, 2.686, -14.71], [6.186, 8.857, -14.522], [1.85, 8.857, -14.522], [1.96, 12.149, -14.303], [6.296, 12.149, -14.302], [4.402, 5.906, -13.551], [0.066, 5.906, -13.551], [2.085, 3.403, -13.612], [6.421, 3.403, -13.612], [8.365, 9.79, -13.512], [4.029, 9.79, -13.512], [2.502, 7.907, -12.012], [6.838, 7.907, -12.012], [8.527, 12.026, -11.855], [4.191, 12.026, -11.855], [2.05, 1.47, -11.655], [6.386, 1.47, -11.655], [4.341, 4.736, -10.069], [0.005, 4.737, -10.069], [2.162, 9.182, -9.684], [6.498, 9.181, -9.684], [6.502, 3.246, -9.642], [2.165, 3.247, -9.642], [8.664, 10.704, -9.597], [4.328, 10.704, -9.598], [4.327, 6.043, -7.716], [8.663, 6.042, -7.716], [6.495, 7.592, -7.575], [2.158, 7.592, -7.576], [6.525, 1.583, -7.565], [2.189, 1.584, -7.566], [4.358, 0.063, -7.532], [0.022, 0.063, -7.531], [0.0, 10.731, -5.42], [0.0, 4.599, -5.42], [4.336, 10.731, -5.42], [4.336, 4.599, -5.42], [2.168, 3.066, -5.42], [2.168, 9.198, -5.42], [6.504, 3.066, -5.42], [6.504, 9.198, -5.42], [2.168, 1.533, -3.252], [2.168, 7.665, -3.252], [6.504, 1.533, -3.252], [6.504, 7.665, -3.252], [4.336, 6.132, -3.252], [4.336, 0.0, -3.252], [0.0, 6.132, -3.252], [0.0, 0.0, -3.252], [4.336, 4.599, -1.084], [4.336, 10.731, -1.084], [0.0, 4.599, -1.084], [0.0, 10.731, -1.084], [6.504, 9.198, -1.084], [6.504, 3.066, -1.084], [2.168, 9.198, -1.084], [2.168, 3.066, -1.084], [6.504, 7.665, 1.084], [6.504, 1.533, 1.084], [2.168, 7.665, 1.084], [2.168, 1.533, 1.084], [0.0, 0.0, 1.084], [0.0, 6.132, 1.084], [4.336, 0.0, 1.084], [4.336, 6.132, 1.084], [0.0, 10.731, 3.252], [0.0, 4.599, 3.252], [4.336, 10.731, 3.252], [4.336, 4.599, 3.252], [2.168, 3.066, 3.252], [2.168, 9.198, 3.252], [6.504, 3.066, 3.252], [6.504, 9.198, 3.252], [2.168, 1.533, 5.42], [2.168, 7.665, 5.42], [6.504, 1.533, 5.42], [6.504, 7.665, 5.42], [4.336, 6.132, 5.42], [4.336, 0.0, 5.42], [0.0, 6.132, 5.42], [0.0, 0.0, 5.42], [6.465, 3.072, 7.583], [2.128, 3.072, 7.583], [4.368, 10.732, 7.594], [2.204, 9.197, 7.591], [6.54, 9.197, 7.591], [0.033, 10.733, 7.594], [8.635, 4.603, 7.596], [4.3, 4.602, 7.595], [6.465, 1.521, 9.74], [2.129, 1.522, 9.739], [2.196, 7.646, 9.756], [6.53, 7.645, 9.755], [8.595, 12.255, 9.77], [4.258, 12.255, 9.77], [0.065, 6.115, 9.782], [4.4, 6.114, 9.782], [1.774, 9.265, 11.811], [6.111, 9.264, 11.811], [6.889, 3.103, 11.818], [2.553, 3.103, 11.818], [8.304, 10.819, 11.978], [3.969, 10.818, 11.978], [0.369, 4.667, 11.991], [4.705, 4.667, 11.992], [1.124, 7.893, 14.114], [5.46, 7.893, 14.114], [7.353, 1.705, 14.113], [3.017, 1.706, 14.113], [3.037, 5.251, 14.717], [7.373, 5.251, 14.717], [1.055, 11.385, 14.827], [5.391, 11.385, 14.826], [0.882, 2.423, 15.594], [3.25, 8.58, 15.602], [5.218, 2.423, 15.594], [7.586, 8.58, 15.602], [5.238, 4.525, 16.934], [0.902, 4.525, 16.934], [7.558, 10.619, 17.039], [3.222, 10.619, 17.038], [1.039, 7.724, 17.671], [5.375, 7.724, 17.671], [3.098, 1.56, 17.664], [7.434, 1.56, 17.664], [7.427, 4.945, 18.132], [3.091, 4.945, 18.132], [1.034, 10.996, 18.246], [5.37, 10.996, 18.246], [5.298, 0.644, 19.877], [0.962, 0.644, 19.877], [7.495, 6.797, 19.894], [3.159, 6.797, 19.894], [0.955, 4.053, 20.308], [5.291, 4.053, 20.308], [3.175, 10.209, 20.484], [7.511, 10.21, 20.484], [7.462, 1.259, 20.962], [3.126, 1.259, 20.962], [0.993, 7.559, 20.939], [5.329, 7.559, 20.939], [7.466, 3.206, 22.504], [3.13, 3.206, 22.504], [0.993, 9.146, 22.941], [5.329, 9.146, 22.942]]}, "structure_relaxed_in_r2scan": {"lattice_angstrom": [[8.672, 0.0, 0.0], [0.0, 12.264, 0.0], [-3.199, 3.112, 40.173]], "species": ["La", "La", "La", "La", "Ga", "Ga", "Ga", "Ga", "Ga", "Ga", "Ga", "Ga", "La", "La", "La", "La", "Ga", "Ga", "Ga", "Ga", "Sb", "Sb", "Ga", "Ga", "Sb", "Sb", "Sb", "Sb", "Ga", "Ga", "Ga", "Ga", "Sb", "Sb", "Ga", "Ga", "Sb", "Sb", "Sb", "Sb", "Ga", "Ga", "Sb", "Sb", "Sb", "Sb", "Ga", "Ga", "Ga", "Ga", "Sb", "Sb", "Sb", "Sb", "Ga", "Ga", "Ga", "Ga", "Sb", "Sb", "Sb", "Sb", "Ga", "Ga", "Ga", "Ga", "Sb", "Sb", "Sb", "Sb", "Ga", "Ga", "Ga", "Ga", "Sb", "Sb", "Sb", "Sb", "Ga", "Ga", "Ga", "Ga", "Sb", "Sb", "Sb", "Sb", "Ga", "Ga", "Ga", "Ga", "Ga", "Ga", "Sb", "Ga", "Ga", "Sb", "Sb", "Sb", "Sb", "Sb", "Sb", "Sb", "Ga", "Ga", "Ga", "Ga", "Ga", "Ga", "Ga", "Ga", "Sb", "Sb", "Sb", "Sb", "Sb", "Sb", "Sb", "Sb", "La", "La", "La", "La", "Ga", "Ga", "Ga", "Ga", "Ga", "Ga", "Ga", "Ga", "La", "La", "La", "La", "Ga", "Ga", "Ga", "Ga", "Ga", "Ga", "Ga", "Ga", "La", "La", "La", "La", "Ga", "Ga", "Ga", "Ga", "Ga", "Ga", "Ga", "Ga"], "cartesian_positions_angstrom": [[2.045, 3.459, -16.866], [6.381, 3.459, -16.866], [8.506, 9.571, -16.838], [4.17, 9.571, -16.838], [4.186, 0.79, -16.468], [8.523, 0.791, -16.468], [2.036, 6.949, -16.294], [6.372, 6.949, -16.294], [8.575, 2.574, -14.716], [4.239, 2.574, -14.716], [6.243, 8.792, -14.567], [1.907, 8.792, -14.567], [1.998, 12.102, -14.307], [6.334, 12.102, -14.307], [4.38, 5.865, -13.638], [0.044, 5.865, -13.638], [2.097, 3.368, -13.624], [6.433, 3.368, -13.624], [8.424, 9.766, -13.506], [4.088, 9.766, -13.506], [2.541, 7.895, -12.015], [6.877, 7.895, -12.015], [8.558, 12.009, -11.845], [4.222, 12.009, -11.845], [2.08, 1.473, -11.64], [6.416, 1.473, -11.64], [4.329, 4.754, -10.084], [-0.007, 4.754, -10.084], [2.142, 9.183, -9.688], [6.478, 9.183, -9.688], [6.493, 3.268, -9.624], [2.157, 3.268, -9.624], [8.645, 10.698, -9.588], [4.309, 10.698, -9.588], [4.32, 6.038, -7.713], [8.656, 6.038, -7.713], [6.487, 7.59, -7.574], [2.151, 7.59, -7.574], [6.513, 1.584, -7.571], [2.177, 1.584, -7.571], [4.346, 0.067, -7.526], [0.01, 0.067, -7.526], [0.0, 10.731, -5.42], [0.0, 4.599, -5.42], [4.336, 10.731, -5.42], [4.336, 4.599, -5.42], [2.168, 3.066, -5.42], [2.168, 9.198, -5.42], [6.504, 3.066, -5.42], [6.504, 9.198, -5.42], [2.168, 1.533, -3.252], [2.168, 7.665, -3.252], [6.504, 1.533, -3.252], [6.504, 7.665, -3.252], [4.336, 6.132, -3.252], [4.336, 0.0, -3.252], [0.0, 6.132, -3.252], [0.0, 0.0, -3.252], [4.336, 4.599, -1.084], [4.336, 10.731, -1.084], [0.0, 4.599, -1.084], [0.0, 10.731, -1.084], [6.504, 9.198, -1.084], [6.504, 3.066, -1.084], [2.168, 9.198, -1.084], [2.168, 3.066, -1.084], [6.504, 7.665, 1.084], [6.504, 1.533, 1.084], [2.168, 7.665, 1.084], [2.168, 1.533, 1.084], [0.0, 0.0, 1.084], [0.0, 6.132, 1.084], [4.336, 0.0, 1.084], [4.336, 6.132, 1.084], [0.0, 10.731, 3.252], [0.0, 4.599, 3.252], [4.336, 10.731, 3.252], [4.336, 4.599, 3.252], [2.168, 3.066, 3.252], [2.168, 9.198, 3.252], [6.504, 3.066, 3.252], [6.504, 9.198, 3.252], [2.168, 1.533, 5.42], [2.168, 7.665, 5.42], [6.504, 1.533, 5.42], [6.504, 7.665, 5.42], [4.336, 6.132, 5.42], [4.336, 0.0, 5.42], [0.0, 6.132, 5.42], [0.0, 0.0, 5.42], [6.457, 3.067, 7.581], [2.12, 3.066, 7.581], [4.37, 10.722, 7.592], [2.205, 9.193, 7.588], [6.541, 9.193, 7.588], [0.034, 10.722, 7.592], [8.628, 4.595, 7.594], [4.291, 4.595, 7.594], [6.465, 1.505, 9.736], [2.129, 1.505, 9.736], [2.192, 7.63, 9.749], [6.528, 7.63, 9.749], [8.595, 12.235, 9.763], [4.259, 12.235, 9.763], [0.061, 6.097, 9.776], [4.397, 6.097, 9.776], [1.743, 9.254, 11.786], [6.079, 9.254, 11.786], [6.903, 3.107, 11.791], [2.567, 3.107, 11.791], [8.277, 10.807, 11.979], [3.941, 10.807, 11.979], [0.377, 4.66, 11.991], [4.713, 4.66, 11.991], [1.072, 7.928, 14.149], [5.408, 7.928, 14.149], [7.409, 1.768, 14.136], [3.073, 1.768, 14.136], [3.101, 5.345, 14.766], [7.437, 5.345, 14.766], [1.045, 11.458, 14.844], [5.381, 11.458, 14.845], [0.923, 2.46, 15.624], [3.222, 8.612, 15.634], [5.26, 2.46, 15.624], [7.558, 8.612, 15.634], [5.287, 4.493, 17.051], [0.951, 4.493, 17.051], [7.536, 10.628, 17.089], [3.2, 10.628, 17.089], [1.039, 7.793, 17.685], [5.375, 7.793, 17.685], [3.109, 1.639, 17.659], [7.445, 1.639, 17.658], [7.467, 5.112, 18.118], [3.13, 5.112, 18.118], [1.022, 11.141, 18.214], [5.358, 11.141, 18.214], [5.319, 0.578, 20.044], [0.982, 0.578, 20.044], [7.502, 6.74, 20.065], [3.166, 6.74, 20.065], [0.981, 4.146, 20.442], [5.317, 4.146, 20.442], [3.176, 10.242, 20.562], [7.512, 10.242, 20.562], [7.488, 1.421, 20.928], [3.152, 1.421, 20.928], [0.999, 7.632, 20.978], [5.335, 7.632, 20.978], [7.49, 3.174, 22.667], [3.154, 3.174, 22.667], [1.007, 9.207, 22.991], [5.344, 9.207, 22.991]]}}, {"contact_face": "(10-10)", "contact_strains_percent": [5.5, -2.0], "area_angstrom2": 79.8, "formula": "Ga67La17Sb36", "electron_barrier_eV": 0.2, "hole_barrier_eV": 0.34, "interface_energy_J_per_m2": 0.45, "rough_electron_barriers_at_the_semiconductors_upper_and_lower_faces_from_the_field_in_its_middle_eV": [0.29, 0.1], "k_mesh": [4, 2, 1], "largest_force_eV_per_angstrom": 0.068, "relaxation_settled": true, "thickest_mixed_layer_angstrom": 2.3, "contact_atoms": 47, "contact_atoms_over_3.6_angstrom_from_the_semiconductors": 30, "structure_from_the_learned_potential": {"lattice_angstrom": [[0.0, 6.132, 0.0], [-13.008, 0.0, 0.0], [4.282, 1.251, 40.666]], "species": ["Ga", "Ga", "Ga", "Ga", "La", "La", "La", "La", "Ga", "Sb", "Ga", "Ga", "Sb", "Ga", "Sb", "Ga", "Ga", "La", "Ga", "Sb", "Ga", "Sb", "Sb", "Ga", "Sb", "Ga", "Sb", "Sb", "Ga", "Ga", "Sb", "Sb", "Sb", "Ga", "Ga", "Ga", "Sb", "Sb", "Sb", "Ga", "Ga", "Ga", "Sb", "Sb", "Sb", "Ga", "Ga", "Ga", "Sb", "Sb", "Sb", "Ga", "Ga", "Ga", "Sb", "Sb", "Sb", "Ga", "Ga", "Ga", "Sb", "Sb", "Sb", "Ga", "Ga", "Ga", "Sb", "Ga", "Sb", "Ga", "Ga", "Sb", "Ga", "Sb", "Ga", "Sb", "Sb", "Ga", "Sb", "Ga", "Ga", "Ga", "Sb", "Ga", "Ga", "Ga", "Ga", "Sb", "La", "La", "La", "La", "Ga", "Ga", "Ga", "Ga", "Ga", "Ga", "Ga", "Ga", "La", "La", "La", "La", "Ga", "Ga", "Ga", "Ga", "Ga", "Ga", "Ga", "Ga", "La", "La", "La", "La", "Ga", "Ga", "Ga", "Ga"], "cartesian_positions_angstrom": [[-1.463, 4.039, -16.211], [-7.996, 4.137, -16.07], [-4.733, 1.137, -16.019], [-11.237, 0.912, -15.972], [-4.53, 4.124, -14.9], [-1.394, 0.842, -14.87], [-7.809, 1.085, -14.774], [-11.193, 3.834, -14.703], [-7.776, 4.301, -13.632], [-1.422, 3.8, -13.554], [-4.492, 0.806, -13.512], [-11.431, 0.551, -13.45], [-5.918, 2.884, -12.333], [-9.516, 5.445, -12.252], [-9.77, 2.188, -12.155], [-0.466, 5.952, -12.111], [-2.49, 1.532, -11.992], [-6.447, 6.098, -11.205], [-2.233, 2.851, -9.901], [-0.085, 4.508, -9.879], [-10.881, 2.991, -9.83], [-4.107, 4.726, -9.696], [-8.81, 4.642, -9.644], [-6.391, 3.293, -9.638], [-6.474, 1.516, -7.656], [-0.038, 6.042, -7.65], [-10.913, 1.519, -7.617], [-2.124, 1.553, -7.589], [-4.242, 6.152, -7.532], [-8.714, 0.085, -7.532], [0.0, 4.599, -5.42], [-8.672, 4.599, -5.42], [-4.336, 4.599, -5.42], [-10.84, 3.066, -5.42], [-6.504, 3.066, -5.42], [-2.168, 3.066, -5.42], [-10.84, 1.533, -3.252], [-6.504, 1.533, -3.252], [-2.168, 1.533, -3.252], [-8.672, 0.0, -3.252], [-4.336, 0.0, -3.252], [0.0, 0.0, -3.252], [-8.672, 4.599, -1.084], [-4.336, 4.599, -1.084], [0.0, 4.599, -1.084], [-6.504, 3.066, -1.084], [-2.168, 3.066, -1.084], [-10.84, 3.066, -1.084], [-6.504, 1.533, 1.084], [-2.168, 1.533, 1.084], [-10.84, 1.533, 1.084], [-4.336, 0.0, 1.084], [0.0, 0.0, 1.084], [-8.672, 0.0, 1.084], [-4.336, 4.599, 3.252], [0.0, 4.599, 3.252], [-8.672, 4.599, 3.252], [-2.168, 3.066, 3.252], [-10.84, 3.066, 3.252], [-6.504, 3.066, 3.252], [-2.168, 1.533, 5.42], [-10.84, 1.533, 5.42], [-6.504, 1.533, 5.42], [0.0, 0.0, 5.42], [-8.672, 0.0, 5.42], [-4.336, 0.0, 5.42], [-8.694, 4.512, 7.514], [-2.136, 3.153, 7.509], [-4.342, 4.601, 7.598], [-6.499, 3.056, 7.6], [-10.883, 3.014, 7.638], [-12.985, 4.656, 7.648], [-8.67, 6.05, 9.609], [-2.158, 1.644, 9.648], [-4.304, 0.102, 9.68], [-6.546, 1.499, 9.763], [-10.85, 1.43, 9.829], [-0.09, 6.071, 9.932], [-8.334, 4.573, 11.807], [-2.117, 2.907, 11.962], [-0.748, 5.097, 12.104], [-10.028, 2.391, 12.163], [-4.03, 5.441, 12.235], [-6.759, 2.266, 12.299], [-8.55, 0.663, 13.448], [-2.006, 0.784, 13.494], [-4.852, 3.29, 13.518], [-11.876, 3.736, 13.583], [-11.86, 0.646, 14.777], [-1.998, 3.766, 14.835], [-5.37, 0.616, 14.85], [-8.629, 3.673, 14.848], [-8.475, 0.484, 15.99], [-5.243, 3.66, 16.008], [-2.047, 0.632, 16.023], [-11.685, 3.561, 16.209], [-10.32, 5.39, 17.259], [-7.034, 2.246, 17.233], [-3.771, 5.323, 17.273], [-0.565, 2.258, 17.276], [-10.12, 2.146, 18.506], [-6.919, 5.211, 18.466], [-3.662, 2.184, 18.489], [-0.428, 5.268, 18.482], [-10.012, 5.104, 19.716], [-6.768, 2.028, 19.717], [-3.539, 5.136, 19.753], [-0.298, 2.075, 19.727], [-11.89, 3.828, 20.891], [-8.609, 0.704, 20.94], [-5.39, 3.803, 20.957], [-2.142, 0.787, 20.942], [-11.767, 0.655, 22.134], [-8.479, 3.653, 22.164], [-5.244, 0.643, 22.195], [-1.985, 3.75, 22.197], [-11.647, 3.59, 23.336], [-8.283, 0.452, 23.399], [-5.141, 3.584, 23.454], [-1.89, 0.619, 23.416]]}, "structure_relaxed_in_r2scan": {"lattice_angstrom": [[0.0, 6.132, 0.0], [-13.008, 0.0, 0.0], [4.188, 1.291, 40.616]], "species": ["Ga", "Ga", "Ga", "Ga", "La", "La", "La", "La", "Ga", "Sb", "Ga", "Ga", "Sb", "Ga", "Sb", "Ga", "Ga", "La", "Ga", "Sb", "Ga", "Sb", "Sb", "Ga", "Sb", "Ga", "Sb", "Sb", "Ga", "Ga", "Sb", "Sb", "Sb", "Ga", "Ga", "Ga", "Sb", "Sb", "Sb", "Ga", "Ga", "Ga", "Sb", "Sb", "Sb", "Ga", "Ga", "Ga", "Sb", "Sb", "Sb", "Ga", "Ga", "Ga", "Sb", "Sb", "Sb", "Ga", "Ga", "Ga", "Sb", "Sb", "Sb", "Ga", "Ga", "Ga", "Sb", "Ga", "Sb", "Ga", "Ga", "Sb", "Ga", "Sb", "Ga", "Sb", "Sb", "Ga", "Sb", "Ga", "Ga", "Ga", "Sb", "Ga", "Ga", "Ga", "Ga", "Sb", "La", "La", "La", "La", "Ga", "Ga", "Ga", "Ga", "Ga", "Ga", "Ga", "Ga", "La", "La", "La", "La", "Ga", "Ga", "Ga", "Ga", "Ga", "Ga", "Ga", "Ga", "La", "La", "La", "La", "Ga", "Ga", "Ga", "Ga"], "cartesian_positions_angstrom": [[-1.393, 3.932, -16.162], [-7.848, 3.953, -16.078], [-4.618, 0.959, -16.021], [-11.183, 0.847, -15.982], [-4.564, 4.057, -14.889], [-1.427, 0.831, -14.924], [-7.878, 1.002, -14.754], [-11.257, 3.818, -14.719], [-7.845, 4.191, -13.633], [-1.471, 3.809, -13.498], [-4.543, 0.759, -13.518], [-11.46, 0.612, -13.48], [-5.963, 2.834, -12.317], [-9.63, 5.346, -12.281], [-9.784, 2.185, -12.136], [-0.483, 5.984, -12.118], [-2.501, 1.531, -12.045], [-6.465, 6.044, -11.222], [-2.259, 2.828, -9.929], [-0.116, 4.525, -9.888], [-10.921, 2.993, -9.816], [-4.117, 4.713, -9.696], [-8.841, 4.63, -9.651], [-6.407, 3.272, -9.601], [-6.468, 1.506, -7.623], [-0.041, 6.03, -7.653], [-10.917, 1.508, -7.605], [-2.116, 1.555, -7.594], [-4.231, 6.141, -7.535], [-8.71, 0.079, -7.541], [0.0, 4.599, -5.42], [-8.672, 4.599, -5.42], [-4.336, 4.599, -5.42], [-10.84, 3.066, -5.42], [-6.504, 3.066, -5.42], [-2.168, 3.066, -5.42], [-10.84, 1.533, -3.252], [-6.504, 1.533, -3.252], [-2.168, 1.533, -3.252], [-8.672, 0.0, -3.252], [-4.336, 0.0, -3.252], [0.0, 0.0, -3.252], [-8.672, 4.599, -1.084], [-4.336, 4.599, -1.084], [0.0, 4.599, -1.084], [-6.504, 3.066, -1.084], [-2.168, 3.066, -1.084], [-10.84, 3.066, -1.084], [-6.504, 1.533, 1.084], [-2.168, 1.533, 1.084], [-10.84, 1.533, 1.084], [-4.336, 0.0, 1.084], [0.0, 0.0, 1.084], [-8.672, 0.0, 1.084], [-4.336, 4.599, 3.252], [0.0, 4.599, 3.252], [-8.672, 4.599, 3.252], [-2.168, 3.066, 3.252], [-10.84, 3.066, 3.252], [-6.504, 3.066, 3.252], [-2.168, 1.533, 5.42], [-10.84, 1.533, 5.42], [-6.504, 1.533, 5.42], [0.0, 0.0, 5.42], [-8.672, 0.0, 5.42], [-4.336, 0.0, 5.42], [-8.686, 4.506, 7.51], [-2.119, 3.151, 7.512], [-4.324, 4.604, 7.587], [-6.481, 3.063, 7.596], [-10.885, 3.012, 7.644], [-12.978, 4.665, 7.649], [-8.651, 6.065, 9.588], [-2.135, 1.658, 9.65], [-4.262, 0.1, 9.662], [-6.519, 1.496, 9.737], [-10.85, 1.418, 9.817], [-0.1, 6.047, 9.965], [-8.342, 4.57, 11.781], [-2.142, 2.892, 11.992], [-0.809, 5.1, 12.132], [-10.01, 2.409, 12.135], [-4.087, 5.518, 12.247], [-6.719, 2.294, 12.278], [-8.507, 0.701, 13.405], [-2.001, 0.779, 13.49], [-4.858, 3.364, 13.532], [-11.879, 3.759, 13.545], [-11.86, 0.678, 14.75], [-2.02, 3.785, 14.863], [-5.349, 0.656, 14.843], [-8.612, 3.689, 14.84], [-8.586, 0.628, 15.951], [-5.361, 3.779, 15.989], [-2.109, 0.698, 16.012], [-11.821, 3.708, 16.166], [-10.207, 5.293, 17.223], [-6.95, 2.176, 17.212], [-3.721, 5.26, 17.241], [-0.433, 2.129, 17.245], [-10.175, 2.173, 18.441], [-6.956, 5.244, 18.447], [-3.701, 2.194, 18.465], [-0.471, 5.271, 18.452], [-10.217, 5.265, 19.703], [-6.952, 2.188, 19.706], [-3.738, 5.282, 19.728], [-0.499, 2.23, 19.714], [-11.806, 3.703, 20.858], [-8.537, 0.601, 20.889], [-5.302, 3.682, 20.919], [-2.07, 0.645, 20.905], [-11.861, 0.667, 22.124], [-8.567, 3.675, 22.138], [-5.331, 0.65, 22.182], [-2.086, 3.744, 22.164], [-11.861, 3.728, 23.319], [-8.522, 0.595, 23.366], [-5.386, 3.736, 23.432], [-2.149, 0.751, 23.39]]}}, {"contact_face": "(10-11)", "contact_strains_percent": [6.6, -0.4], "area_angstrom2": 106.4, "formula": "Ga90La20Sb52", "electron_barrier_eV": 0.41, "hole_barrier_eV": 0.13, "interface_energy_J_per_m2": 0.56, "rough_electron_barriers_at_the_semiconductors_upper_and_lower_faces_from_the_field_in_its_middle_eV": [0.48, 0.35], "k_mesh": [4, 2, 1], "largest_force_eV_per_angstrom": 0.07, "relaxation_settled": true, "thickest_mixed_layer_angstrom": 0.0, "contact_atoms": 60, "contact_atoms_over_3.6_angstrom_from_the_semiconductors": 37, "structure_from_the_learned_potential": {"lattice_angstrom": [[-8.672, 0.0, 0.0], [-4.336, -12.264, 0.0], [-4.617, -1.402, 41.651]], "species": ["Ga", "Ga", "Ga", "Ga", "Ga", "Ga", "Ga", "Ga", "La", "La", "La", "Ga", "Ga", "Ga", "Ga", "La", "Sb", "Ga", "Ga", "Sb", "Ga", "Sb", "Sb", "Sb", "Sb", "Sb", "Ga", "Ga", "Sb", "Ga", "Ga", "Ga", "Ga", "Sb", "Ga", "Sb", "Ga", "Sb", "Sb", "Sb", "Sb", "Sb", "Sb", "Ga", "Ga", "Ga", "Ga", "Sb", "Sb", "Sb", "Sb", "Ga", "Ga", "Ga", "Ga", "Sb", "Sb", "Sb", "Sb", "Ga", "Ga", "Ga", "Ga", "Sb", "Sb", "Sb", "Sb", "Ga", "Ga", "Ga", "Ga", "Sb", "Sb", "Sb", "Sb", "Ga", "Ga", "Ga", "Ga", "Sb", "Sb", "Sb", "Sb", "Ga", "Ga", "Ga", "Ga", "Ga", "Ga", "Sb", "Ga", "Sb", "Sb", "Ga", "Sb", "Sb", "Ga", "Sb", "Sb", "Ga", "Sb", "Ga", "Ga", "Ga", "Sb", "Ga", "Ga", "Sb", "Ga", "Sb", "Sb", "Sb", "Sb", "Ga", "Sb", "Ga", "Sb", "Ga", "La", "Ga", "Ga", "Ga", "Ga", "La", "La", "La", "Ga", "Ga", "Ga", "Ga", "Ga", "Ga", "Ga", "Ga", "La", "La", "La", "La", "Ga", "Ga", "Ga", "Ga", "Ga", "Ga", "Ga", "Ga", "La", "La", "La", "La", "Ga", "Ga", "Ga", "Ga", "Ga", "Ga", "Ga", "Ga", "La", "La", "La", "La"], "cartesian_positions_angstrom": [[-12.976, -11.987, -16.446], [-3.267, -2.646, -16.401], [-9.919, -8.73, -16.33], [-6.713, -5.579, -16.088], [-1.958, -4.264, -14.742], [-8.853, -10.226, -14.635], [-5.448, -7.155, -14.541], [-7.55, -1.083, -14.434], [-12.165, -9.783, -14.236], [-2.048, -0.581, -14.219], [-5.067, -3.596, -14.072], [-5.112, -0.42, -14.049], [-8.162, -3.609, -14.075], [-2.994, -6.686, -14.024], [-6.62, -9.392, -13.909], [-8.712, -6.717, -13.515], [-2.465, -4.571, -12.073], [-8.207, -0.064, -12.069], [-4.8, -6.182, -12.064], [-10.401, -10.622, -11.789], [-4.098, -0.143, -11.762], [-7.04, -4.625, -11.715], [-6.165, -10.779, -11.701], [-8.656, -7.548, -10.014], [-4.375, -7.628, -9.819], [-8.652, -1.479, -9.815], [-2.126, -3.107, -9.79], [-10.763, -9.056, -9.661], [-4.317, -1.629, -9.642], [-6.567, -9.115, -9.622], [-6.568, -3.052, -9.642], [-8.64, -6.217, -7.688], [-4.308, -6.122, -7.615], [-2.104, -4.628, -7.604], [-0.018, 0.01, -7.594], [-10.869, -10.709, -7.588], [-8.703, -12.246, -7.56], [-6.527, -10.74, -7.55], [-6.503, -4.637, -7.545], [-8.672, -7.665, -5.42], [-4.336, -7.665, -5.42], [-4.336, -1.533, -5.42], [-8.672, -1.533, -5.42], [-6.504, -3.066, -5.42], [-2.168, -3.066, -5.42], [-6.504, -9.198, -5.42], [-10.84, -9.198, -5.42], [-6.504, -4.599, -3.252], [-2.168, -4.599, -3.252], [-6.504, -10.731, -3.252], [-10.84, -10.731, -3.252], [-4.336, 0.0, -3.252], [0.0, 0.0, -3.252], [-4.336, -6.132, -3.252], [-8.672, -6.132, -3.252], [-4.336, -1.533, -1.084], [-8.672, -1.533, -1.084], [-4.336, -7.665, -1.084], [-8.672, -7.665, -1.084], [-6.504, -9.198, -1.084], [-10.84, -9.198, -1.084], [-2.168, -3.066, -1.084], [-6.504, -3.066, -1.084], [-6.504, -10.731, 1.084], [-10.84, -10.731, 1.084], [-2.168, -4.599, 1.084], [-6.504, -4.599, 1.084], [-4.336, -6.132, 1.084], [-8.672, -6.132, 1.084], [0.0, 0.0, 1.084], [-4.336, 0.0, 1.084], [-4.336, -7.665, 3.252], [-8.672, -7.665, 3.252], [-8.672, -1.533, 3.252], [-4.336, -1.533, 3.252], [-2.168, -3.066, 3.252], [-6.504, -3.066, 3.252], [-10.84, -9.198, 3.252], [-6.504, -9.198, 3.252], [-2.168, -4.599, 5.42], [-6.504, -4.599, 5.42], [-10.84, -10.731, 5.42], [-6.504, -10.731, 5.42], [0.0, 0.0, 5.42], [-4.336, 0.0, 5.42], [-8.672, -6.132, 5.42], [-4.336, -6.132, 5.42], [-10.83, -9.172, 7.553], [-2.166, -3.071, 7.581], [-4.346, -7.663, 7.592], [-6.509, -3.06, 7.587], [-8.68, -1.528, 7.589], [-4.333, -1.541, 7.598], [-6.523, -9.204, 7.606], [-8.669, -7.634, 7.642], [-10.845, -10.756, 9.667], [-4.34, -6.102, 9.756], [-2.146, -4.593, 9.741], [-6.509, -4.581, 9.752], [-0.019, -0.001, 9.771], [-6.546, -10.75, 9.787], [-4.365, -0.038, 9.798], [-8.65, -6.149, 9.889], [-10.71, -9.031, 11.637], [-4.347, -7.742, 11.838], [-6.635, -9.105, 11.878], [-2.163, -3.022, 11.878], [-8.644, -1.498, 11.976], [-6.519, -3.134, 11.98], [-4.362, -1.558, 12.024], [-8.689, -7.464, 12.209], [-10.637, -10.543, 13.785], [-2.157, -4.766, 13.848], [-4.3, -6.272, 14.029], [-6.732, -4.957, 13.991], [-12.839, -12.136, 14.092], [-6.445, -10.587, 14.143], [-4.409, -0.074, 14.289], [-8.883, -6.388, 15.912], [-5.728, -6.767, 16.076], [-2.356, -3.727, 16.214], [-7.764, -0.85, 16.222], [-9.396, -9.647, 16.23], [-3.743, -9.565, 16.286], [-5.414, -3.31, 16.389], [-2.188, -0.565, 16.491], [-6.885, -9.126, 16.564], [-9.784, -12.254, 16.778], [-8.761, -3.012, 17.051], [-3.508, -5.955, 17.032], [-10.855, -7.624, 18.389], [-5.631, -10.508, 18.601], [-7.605, -4.546, 18.567], [-4.453, -1.286, 18.74], [-5.603, -6.988, 19.191], [-8.834, -10.069, 19.169], [-7.696, -0.776, 19.255], [-2.276, -3.919, 19.221], [-5.632, -3.401, 19.694], [-8.929, -6.482, 19.627], [-3.529, -9.473, 19.645], [-2.37, -0.3, 19.735], [-4.432, -4.858, 21.357], [-7.719, -7.913, 21.334], [-11.003, -10.9, 21.371], [-1.17, -1.757, 21.388], [-5.63, -10.345, 21.97], [-4.54, -1.195, 21.947], [-7.802, -4.299, 21.926], [-11.066, -7.318, 21.945], [-5.73, -6.766, 22.537], [-9.027, -9.82, 22.507], [-7.895, -0.597, 22.527], [-2.446, -3.719, 22.524], [-4.5, -8.209, 24.249], [-7.811, -11.279, 24.155], [-6.698, -2.049, 24.176], [-9.922, -5.201, 24.201], [-1.384, -1.532, 24.665], [-4.602, -4.575, 24.654], [-7.908, -7.672, 24.631], [-11.147, -10.711, 24.715]]}, "structure_relaxed_in_r2scan": {"lattice_angstrom": [[-8.672, 0.0, 0.0], [-4.336, -12.264, 0.0], [-4.71, -1.274, 41.738]], "species": ["Ga", "Ga", "Ga", "Ga", "Ga", "Ga", "Ga", "Ga", "La", "La", "La", "Ga", "Ga", "Ga", "Ga", "La", "Sb", "Ga", "Ga", "Sb", "Ga", "Sb", "Sb", "Sb", "Sb", "Sb", "Ga", "Ga", "Sb", "Ga", "Ga", "Ga", "Ga", "Sb", "Ga", "Sb", "Ga", "Sb", "Sb", "Sb", "Sb", "Sb", "Sb", "Ga", "Ga", "Ga", "Ga", "Sb", "Sb", "Sb", "Sb", "Ga", "Ga", "Ga", "Ga", "Sb", "Sb", "Sb", "Sb", "Ga", "Ga", "Ga", "Ga", "Sb", "Sb", "Sb", "Sb", "Ga", "Ga", "Ga", "Ga", "Sb", "Sb", "Sb", "Sb", "Ga", "Ga", "Ga", "Ga", "Sb", "Sb", "Sb", "Sb", "Ga", "Ga", "Ga", "Ga", "Ga", "Ga", "Sb", "Ga", "Sb", "Sb", "Ga", "Sb", "Sb", "Ga", "Sb", "Sb", "Ga", "Sb", "Ga", "Ga", "Ga", "Sb", "Ga", "Ga", "Sb", "Ga", "Sb", "Sb", "Sb", "Sb", "Ga", "Sb", "Ga", "Sb", "Ga", "La", "Ga", "Ga", "Ga", "Ga", "La", "La", "La", "Ga", "Ga", "Ga", "Ga", "Ga", "Ga", "Ga", "Ga", "La", "La", "La", "La", "Ga", "Ga", "Ga", "Ga", "Ga", "Ga", "Ga", "Ga", "La", "La", "La", "La", "Ga", "Ga", "Ga", "Ga", "Ga", "Ga", "Ga", "Ga", "La", "La", "La", "La"], "cartesian_positions_angstrom": [[-12.955, -12.027, -16.486], [-3.265, -2.702, -16.433], [-9.789, -8.9, -16.481], [-6.644, -5.697, -16.19], [-1.981, -4.219, -14.733], [-8.767, -10.267, -14.712], [-5.423, -7.176, -14.527], [-7.569, -1.047, -14.436], [-12.098, -9.811, -14.286], [-2.062, -0.601, -14.229], [-5.132, -3.651, -14.111], [-5.119, -0.446, -14.034], [-8.221, -3.568, -14.051], [-2.994, -6.678, -13.937], [-6.553, -9.454, -13.947], [-8.677, -6.792, -13.586], [-2.514, -4.534, -12.085], [-8.193, -0.043, -12.064], [-4.883, -6.133, -12.038], [-10.428, -10.574, -11.745], [-4.132, -0.08, -11.741], [-7.139, -4.622, -11.714], [-6.199, -10.778, -11.694], [-8.692, -7.536, -10.021], [-4.398, -7.61, -9.829], [-8.632, -1.475, -9.829], [-2.113, -3.099, -9.769], [-10.79, -9.052, -9.614], [-4.305, -1.62, -9.658], [-6.596, -9.091, -9.61], [-6.544, -3.057, -9.664], [-8.636, -6.224, -7.686], [-4.316, -6.117, -7.613], [-2.102, -4.634, -7.6], [-0.034, 0.004, -7.597], [-10.883, -10.719, -7.569], [-8.706, -12.251, -7.562], [-6.532, -10.736, -7.556], [-6.507, -4.628, -7.55], [-8.672, -7.665, -5.42], [-4.336, -7.665, -5.42], [-4.336, -1.533, -5.42], [-8.672, -1.533, -5.42], [-6.504, -3.066, -5.42], [-2.168, -3.066, -5.42], [-6.504, -9.198, -5.42], [-10.84, -9.198, -5.42], [-6.504, -4.599, -3.252], [-2.168, -4.599, -3.252], [-6.504, -10.731, -3.252], [-10.84, -10.731, -3.252], [-4.336, 0.0, -3.252], [0.0, 0.0, -3.252], [-4.336, -6.132, -3.252], [-8.672, -6.132, -3.252], [-4.336, -1.533, -1.084], [-8.672, -1.533, -1.084], [-4.336, -7.665, -1.084], [-8.672, -7.665, -1.084], [-6.504, -9.198, -1.084], [-10.84, -9.198, -1.084], [-2.168, -3.066, -1.084], [-6.504, -3.066, -1.084], [-6.504, -10.731, 1.084], [-10.84, -10.731, 1.084], [-2.168, -4.599, 1.084], [-6.504, -4.599, 1.084], [-4.336, -6.132, 1.084], [-8.672, -6.132, 1.084], [0.0, 0.0, 1.084], [-4.336, 0.0, 1.084], [-4.336, -7.665, 3.252], [-8.672, -7.665, 3.252], [-8.672, -1.533, 3.252], [-4.336, -1.533, 3.252], [-2.168, -3.066, 3.252], [-6.504, -3.066, 3.252], [-10.84, -9.198, 3.252], [-6.504, -9.198, 3.252], [-2.168, -4.599, 5.42], [-6.504, -4.599, 5.42], [-10.84, -10.731, 5.42], [-6.504, -10.731, 5.42], [0.0, 0.0, 5.42], [-4.336, 0.0, 5.42], [-8.672, -6.132, 5.42], [-4.336, -6.132, 5.42], [-10.828, -9.173, 7.55], [-2.165, -3.078, 7.581], [-4.346, -7.666, 7.592], [-6.509, -3.058, 7.579], [-8.683, -1.534, 7.583], [-4.331, -1.548, 7.592], [-6.523, -9.204, 7.602], [-8.666, -7.636, 7.636], [-10.839, -10.768, 9.654], [-4.344, -6.107, 9.759], [-2.143, -4.605, 9.735], [-6.508, -4.577, 9.746], [-0.013, 0.0, 9.755], [-6.541, -10.757, 9.78], [-4.355, -0.051, 9.792], [-8.645, -6.155, 9.88], [-10.715, -9.039, 11.617], [-4.351, -7.754, 11.842], [-6.645, -9.104, 11.857], [-2.141, -3.063, 11.893], [-8.641, -1.509, 11.944], [-6.5, -3.137, 11.984], [-4.329, -1.586, 12.007], [-8.701, -7.469, 12.204], [-10.628, -10.587, 13.744], [-2.082, -4.823, 13.842], [-4.318, -6.228, 13.997], [-6.782, -4.984, 13.93], [-12.842, -12.147, 14.044], [-6.455, -10.607, 14.127], [-4.431, -0.131, 14.274], [-8.827, -6.394, 15.987], [-5.658, -6.818, 16.092], [-2.343, -3.719, 16.195], [-7.755, -0.848, 16.188], [-9.289, -9.716, 16.169], [-3.618, -9.611, 16.322], [-5.424, -3.426, 16.372], [-2.164, -0.586, 16.474], [-6.757, -9.241, 16.582], [-9.752, -12.327, 16.742], [-8.717, -3.03, 16.975], [-3.422, -6.001, 16.996], [-10.893, -7.557, 18.519], [-5.563, -10.555, 18.607], [-7.652, -4.423, 18.669], [-4.433, -1.313, 18.736], [-5.618, -6.948, 19.178], [-8.832, -10.069, 19.142], [-7.674, -0.804, 19.217], [-2.272, -3.887, 19.203], [-5.581, -3.424, 19.685], [-8.9, -6.461, 19.629], [-3.49, -9.48, 19.657], [-2.378, -0.289, 19.748], [-4.502, -4.761, 21.478], [-7.736, -7.872, 21.375], [-11.017, -10.868, 21.414], [-1.239, -1.675, 21.468], [-5.648, -10.312, 21.967], [-4.574, -1.171, 21.964], [-7.838, -4.24, 21.959], [-11.081, -7.284, 21.982], [-5.737, -6.737, 22.532], [-9.008, -9.803, 22.488], [-7.85, -0.647, 22.465], [-2.459, -3.696, 22.55], [-4.579, -8.128, 24.314], [-7.868, -11.209, 24.209], [-6.764, -1.991, 24.237], [-9.965, -5.171, 24.237], [-1.423, -1.451, 24.74], [-4.646, -4.488, 24.746], [-7.937, -7.636, 24.734], [-11.164, -10.651, 24.764]]}}, {"contact_face": "(10-10)", "contact_strains_percent": [-3.4, -4.9], "area_angstrom2": 106.4, "formula": "Ga87La25Sb47", "electron_barrier_eV": 0.22, "hole_barrier_eV": 0.32, "interface_energy_J_per_m2": 0.65, "rough_electron_barriers_at_the_semiconductors_upper_and_lower_faces_from_the_field_in_its_middle_eV": [0.16, 0.28], "depth_of_the_deepest_atom_whose_bonding_differs_from_the_bulks_angstrom": 4.2, "k_mesh": [4, 2, 1], "largest_force_eV_per_angstrom": 0.055, "relaxation_settled": true, "thickest_mixed_layer_angstrom": 2.9, "contact_atoms": 67, "contact_atoms_over_3.6_angstrom_from_the_semiconductors": 41, "structure_from_the_learned_potential": {"lattice_angstrom": [[8.672, 0.0, 0.0], [0.0, 12.264, 0.0], [-2.17, 4.342, 39.362]], "species": ["Ga", "Ga", "Ga", "Ga", "Ga", "Ga", "Ga", "Ga", "Ga", "Ga", "Ga", "Ga", "La", "La", "La", "La", "La", "La", "Sb", "Sb", "Sb", "Ga", "Sb", "Sb", "Ga", "Ga", "Ga", "Sb", "Sb", "Ga", "Ga", "Ga", "Ga", "Sb", "Sb", "Sb", "Sb", "Ga", "Ga", "Sb", "Sb", "Sb", "Sb", "Ga", "Ga", "Ga", "Ga", "Sb", "Sb", "Sb", "Sb", "Ga", "Ga", "Ga", "Ga", "Sb", "Sb", "Sb", "Sb", "Ga", "Ga", "Ga", "Ga", "Sb", "Sb", "Sb", "Sb", "Ga", "Ga", "Ga", "Ga", "Sb", "Sb", "Sb", "Sb", "Ga", "Ga", "Ga", "Ga", "Sb", "Sb", "Sb", "Sb", "Ga", "Ga", "Ga", "Ga", "Sb", "Sb", "Ga", "Ga", "Ga", "Ga", "Sb", "Sb", "Sb", "Sb", "Ga", "Sb", "Sb", "Ga", "Ga", "Ga", "La", "Sb", "Ga", "Ga", "Sb", "Ga", "Ga", "Ga", "Sb", "Sb", "Ga", "Ga", "Ga", "Ga", "La", "La", "La", "La", "La", "La", "Ga", "Ga", "Ga", "Ga", "Ga", "Ga", "Ga", "Ga", "Ga", "Ga", "Ga", "Ga", "La", "La", "La", "La", "La", "La", "Ga", "Ga", "Ga", "Ga", "Ga", "Ga", "Ga", "Ga", "Ga", "Ga", "Ga", "Ga", "La", "La", "La", "La", "La", "La"], "cartesian_positions_angstrom": [[6.441, 0.4, -15.605], [2.081, 8.693, -15.577], [2.117, 0.392, -15.576], [6.466, 8.623, -15.532], [2.065, 4.604, -15.486], [6.432, 4.642, -15.474], [6.678, 2.495, -14.396], [2.392, 2.49, -14.363], [2.39, 6.696, -14.292], [6.576, 10.653, -14.241], [2.288, 10.64, -14.191], [6.726, 6.649, -14.086], [0.036, 0.275, -13.098], [4.387, 0.315, -13.05], [0.078, 4.556, -12.904], [4.393, 4.572, -12.884], [0.046, 8.81, -12.892], [4.462, 8.775, -12.855], [6.603, 2.195, -11.759], [2.108, 2.17, -11.741], [2.205, 6.769, -11.642], [6.449, 6.646, -11.429], [8.656, 10.673, -10.112], [4.411, 10.656, -10.077], [6.55, 8.914, -10.059], [4.347, 1.688, -10.009], [2.188, 9.115, -9.941], [8.411, 5.077, -9.71], [4.421, 4.796, -9.649], [1.99, 3.605, -9.483], [6.578, 3.271, -9.265], [0.059, 12.078, -7.737], [4.307, 12.144, -7.725], [2.122, 1.528, -7.67], [2.184, 7.75, -7.612], [6.49, 7.795, -7.604], [6.562, 1.355, -7.496], [4.355, 6.263, -7.474], [8.653, 6.326, -7.434], [0.0, 10.731, -5.42], [0.0, 4.599, -5.42], [4.336, 10.731, -5.42], [4.336, 4.599, -5.42], [2.168, 3.066, -5.42], [2.168, 9.198, -5.42], [6.504, 3.066, -5.42], [6.504, 9.198, -5.42], [2.168, 1.533, -3.252], [2.168, 7.665, -3.252], [6.504, 1.533, -3.252], [6.504, 7.665, -3.252], [4.336, 6.132, -3.252], [4.336, 0.0, -3.252], [0.0, 6.132, -3.252], [0.0, 0.0, -3.252], [4.336, 4.599, -1.084], [4.336, 10.731, -1.084], [0.0, 4.599, -1.084], [0.0, 10.731, -1.084], [6.504, 9.198, -1.084], [6.504, 3.066, -1.084], [2.168, 9.198, -1.084], [2.168, 3.066, -1.084], [6.504, 7.665, 1.084], [6.504, 1.533, 1.084], [2.168, 7.665, 1.084], [2.168, 1.533, 1.084], [0.0, 0.0, 1.084], [0.0, 6.132, 1.084], [4.336, 0.0, 1.084], [4.336, 6.132, 1.084], [0.0, 10.731, 3.252], [0.0, 4.599, 3.252], [4.336, 10.731, 3.252], [4.336, 4.599, 3.252], [2.168, 3.066, 3.252], [2.168, 9.198, 3.252], [6.504, 3.066, 3.252], [6.504, 9.198, 3.252], [2.168, 1.533, 5.42], [2.168, 7.665, 5.42], [6.504, 1.533, 5.42], [6.504, 7.665, 5.42], [4.336, 6.132, 5.42], [4.336, 0.0, 5.42], [0.0, 6.132, 5.42], [0.0, 0.0, 5.42], [8.667, 10.628, 7.489], [4.331, 10.711, 7.513], [6.466, 9.212, 7.531], [2.194, 9.212, 7.531], [2.11, 3.093, 7.602], [6.559, 3.09, 7.604], [4.335, 4.606, 7.671], [8.67, 4.711, 7.741], [2.042, 1.266, 9.681], [6.634, 1.262, 9.685], [4.337, 12.141, 9.69], [2.224, 7.82, 9.727], [6.446, 7.82, 9.727], [0.004, 11.83, 9.795], [8.671, 6.389, 9.886], [4.334, 6.208, 10.033], [4.335, 3.306, 10.737], [4.336, 10.931, 12.06], [6.41, 8.939, 12.135], [2.255, 8.939, 12.135], [8.671, 10.622, 12.197], [2.042, 1.758, 12.348], [6.634, 1.754, 12.352], [0.002, 6.461, 12.363], [2.04, 4.603, 12.406], [6.631, 4.599, 12.414], [4.337, 1.08, 13.428], [0.005, 0.869, 13.533], [4.335, 8.146, 13.573], [4.335, 5.24, 13.692], [6.492, 10.88, 14.786], [2.184, 10.878, 14.786], [1.996, 6.821, 14.959], [6.678, 6.82, 14.963], [2.165, 2.812, 15.154], [6.516, 2.81, 15.158], [4.313, 0.718, 16.056], [4.314, 8.85, 16.093], [-0.016, 0.699, 16.144], [-0.024, 8.934, 16.135], [4.314, 4.845, 16.253], [-0.017, 4.816, 16.308], [4.379, 10.925, 17.366], [8.715, 10.929, 17.466], [4.373, 2.734, 17.5], [8.713, 2.743, 17.554], [4.375, 6.889, 17.527], [8.706, 6.907, 17.567], [2.178, 0.696, 18.711], [6.516, 0.698, 18.709], [2.183, 4.824, 18.795], [6.514, 4.821, 18.797], [2.179, 8.907, 18.732], [6.512, 8.908, 18.734], [4.241, 10.93, 19.962], [8.565, 10.937, 20.004], [4.237, 2.742, 20.0], [8.573, 2.745, 20.026], [4.239, 6.885, 20.04], [8.565, 6.881, 20.062], [4.465, 0.691, 21.285], [8.806, 0.702, 21.295], [4.471, 4.807, 21.275], [8.825, 4.805, 21.301], [4.494, 8.927, 21.334], [8.834, 8.923, 21.346], [2.204, 2.736, 22.523], [6.533, 2.748, 22.512], [2.222, 6.864, 22.579], [6.558, 6.855, 22.576], [2.218, 10.957, 22.6], [6.538, 10.955, 22.607]]}, "structure_relaxed_in_r2scan": {"lattice_angstrom": [[8.672, 0.0, 0.0], [0.0, 12.264, 0.0], [-2.189, 4.223, 39.396]], "species": ["Ga", "Ga", "Ga", "Ga", "Ga", "Ga", "Ga", "Ga", "Ga", "Ga", "Ga", "Ga", "La", "La", "La", "La", "La", "La", "Sb", "Sb", "Sb", "Ga", "Sb", "Sb", "Ga", "Ga", "Ga", "Sb", "Sb", "Ga", "Ga", "Ga", "Ga", "Sb", "Sb", "Sb", "Sb", "Ga", "Ga", "Sb", "Sb", "Sb", "Sb", "Ga", "Ga", "Ga", "Ga", "Sb", "Sb", "Sb", "Sb", "Ga", "Ga", "Ga", "Ga", "Sb", "Sb", "Sb", "Sb", "Ga", "Ga", "Ga", "Ga", "Sb", "Sb", "Sb", "Sb", "Ga", "Ga", "Ga", "Ga", "Sb", "Sb", "Sb", "Sb", "Ga", "Ga", "Ga", "Ga", "Sb", "Sb", "Sb", "Sb", "Ga", "Ga", "Ga", "Ga", "Sb", "Sb", "Ga", "Ga", "Ga", "Ga", "Sb", "Sb", "Sb", "Sb", "Ga", "Sb", "Sb", "Ga", "Ga", "Ga", "La", "Sb", "Ga", "Ga", "Sb", "Ga", "Ga", "Ga", "Sb", "Sb", "Ga", "Ga", "Ga", "Ga", "La", "La", "La", "La", "La", "La", "Ga", "Ga", "Ga", "Ga", "Ga", "Ga", "Ga", "Ga", "Ga", "Ga", "Ga", "Ga", "La", "La", "La", "La", "La", "La", "Ga", "Ga", "Ga", "Ga", "Ga", "Ga", "Ga", "Ga", "Ga", "Ga", "Ga", "Ga", "La", "La", "La", "La", "La", "La"], "cartesian_positions_angstrom": [[6.528, 0.523, -15.632], [2.187, 8.807, -15.627], [2.208, 0.513, -15.607], [6.549, 8.759, -15.616], [2.176, 4.721, -15.532], [6.519, 4.757, -15.524], [6.569, 2.614, -14.43], [2.253, 2.607, -14.404], [2.234, 6.809, -14.328], [6.512, 10.766, -14.284], [2.216, 10.756, -14.234], [6.58, 6.798, -14.15], [0.022, 0.377, -13.108], [4.365, 0.423, -13.059], [0.05, 4.675, -12.978], [4.363, 4.673, -12.947], [0.011, 8.899, -12.954], [4.414, 8.897, -12.934], [6.614, 2.342, -11.79], [2.087, 2.333, -11.773], [2.214, 6.867, -11.654], [6.472, 6.758, -11.578], [8.636, 10.707, -10.107], [4.396, 10.699, -10.085], [6.531, 8.937, -10.072], [4.342, 1.782, -10.072], [2.171, 9.149, -9.913], [8.51, 5.088, -9.733], [4.402, 4.851, -9.675], [2.029, 3.593, -9.339], [6.587, 3.393, -9.242], [0.034, 12.088, -7.737], [4.312, 12.131, -7.704], [2.137, 1.483, -7.631], [2.183, 7.757, -7.606], [6.49, 7.806, -7.617], [6.538, 1.387, -7.539], [4.361, 6.266, -7.478], [8.651, 6.325, -7.448], [0.0, 10.731, -5.42], [0.0, 4.599, -5.42], [4.336, 10.731, -5.42], [4.336, 4.599, -5.42], [2.168, 3.066, -5.42], [2.168, 9.198, -5.42], [6.504, 3.066, -5.42], [6.504, 9.198, -5.42], [2.168, 1.533, -3.252], [2.168, 7.665, -3.252], [6.504, 1.533, -3.252], [6.504, 7.665, -3.252], [4.336, 6.132, -3.252], [4.336, 0.0, -3.252], [0.0, 6.132, -3.252], [0.0, 0.0, -3.252], [4.336, 4.599, -1.084], [4.336, 10.731, -1.084], [0.0, 4.599, -1.084], [0.0, 10.731, -1.084], [6.504, 9.198, -1.084], [6.504, 3.066, -1.084], [2.168, 9.198, -1.084], [2.168, 3.066, -1.084], [6.504, 7.665, 1.084], [6.504, 1.533, 1.084], [2.168, 7.665, 1.084], [2.168, 1.533, 1.084], [0.0, 0.0, 1.084], [0.0, 6.132, 1.084], [4.336, 0.0, 1.084], [4.336, 6.132, 1.084], [0.0, 10.731, 3.252], [0.0, 4.599, 3.252], [4.336, 10.731, 3.252], [4.336, 4.599, 3.252], [2.168, 3.066, 3.252], [2.168, 9.198, 3.252], [6.504, 3.066, 3.252], [6.504, 9.198, 3.252], [2.168, 1.533, 5.42], [2.168, 7.665, 5.42], [6.504, 1.533, 5.42], [6.504, 7.665, 5.42], [4.336, 6.132, 5.42], [4.336, 0.0, 5.42], [0.0, 6.132, 5.42], [0.0, 0.0, 5.42], [8.674, 10.627, 7.479], [4.338, 10.7, 7.502], [6.481, 9.2, 7.551], [2.195, 9.2, 7.551], [2.127, 3.1, 7.599], [6.548, 3.1, 7.599], [4.337, 4.648, 7.662], [8.673, 4.706, 7.74], [2.047, 1.271, 9.69], [6.63, 1.269, 9.69], [4.338, 12.141, 9.672], [2.223, 7.814, 9.743], [6.457, 7.815, 9.744], [0.004, 11.843, 9.778], [8.676, 6.332, 9.929], [4.34, 6.221, 10.098], [4.34, 3.339, 10.712], [4.342, 10.924, 12.041], [6.412, 8.952, 12.158], [2.272, 8.95, 12.16], [8.679, 10.619, 12.177], [2.037, 1.756, 12.37], [6.642, 1.753, 12.369], [0.006, 6.445, 12.41], [2.06, 4.603, 12.386], [6.625, 4.6, 12.385], [4.341, 1.039, 13.475], [0.005, 0.82, 13.557], [4.344, 8.171, 13.624], [4.343, 5.236, 13.692], [6.493, 10.897, 14.84], [2.199, 10.898, 14.842], [2.001, 6.822, 15.003], [6.688, 6.821, 15.004], [2.162, 2.842, 15.171], [6.532, 2.843, 15.169], [4.369, 0.718, 16.085], [4.359, 8.857, 16.112], [0.027, 0.7, 16.145], [0.015, 8.935, 16.128], [4.361, 4.858, 16.238], [0.016, 4.829, 16.272], [4.32, 10.926, 17.399], [8.663, 10.919, 17.474], [4.325, 2.753, 17.502], [8.664, 2.762, 17.548], [4.327, 6.887, 17.528], [8.669, 6.896, 17.582], [2.173, 0.714, 18.694], [6.513, 0.713, 18.694], [2.176, 4.817, 18.753], [6.508, 4.816, 18.755], [2.168, 8.911, 18.717], [6.515, 8.909, 18.724], [4.348, 10.94, 19.959], [8.687, 10.948, 19.993], [4.362, 2.756, 20.001], [8.696, 2.75, 20.031], [4.352, 6.876, 20.033], [8.688, 6.876, 20.065], [4.331, 0.708, 21.263], [8.679, 0.707, 21.29], [4.339, 4.811, 21.28], [8.678, 4.808, 21.302], [4.356, 8.92, 21.332], [8.697, 8.923, 21.339], [2.179, 2.736, 22.556], [6.514, 2.742, 22.547], [2.184, 6.859, 22.568], [6.517, 6.851, 22.564], [2.191, 10.958, 22.576], [6.51, 10.956, 22.565]]}}], "notes_on_the_results": {"notes": ["at electron barriers under 0.20 eV the Fermi level is inside r²SCAN's own conduction band, whose electrons may hold the barrier up", "at hole barriers under −0.07 eV the Fermi level is inside r²SCAN's own valence band, whose holes may hold the barrier up", "in 2 of its 4 cells the two crystals have mixed, so the interface isn't abrupt: the barrier there is that of the mixed layer found, and not of the contact's own crystal and face, and the interface energy includes the heat of that reaction, as far as this thin cell and short search let it go", "the search could add or remove atoms at the chemical potentials given, as if from a reservoir, and the interface energy includes what that gained; had the two crystals been their only source, with pure elements left over, the same cells would give 0.60 J/m², or less if those elements reacted in turn", "the calculated gap is 0.2 to 0.4 eV narrower than the measured one"]}, "run_times": ["structure search with the learned potential PET-MAD, 4 runs (120 to 162 atoms): 788 to 962 s each on 16 vCPUs (AMD EPYC).", "r²SCAN relaxation in our DFT code, 3 runs (154 to 162 atoms): 229 to 686 s each on 60 vCPUs (AMD EPYC).", "r²SCAN single point in our DFT code (154 atoms): 311 s on 60 vCPUs (AMD EPYC).", "r²SCAN relaxation in our DFT code (120 atoms): 413 s on 16 vCPUs (Intel Xeon).", "r²SCAN single point in our DFT code (120 atoms): 127 s on 16 vCPUs (AMD EPYC).", "r²SCAN single point in our DFT code, 2 runs (159 to 162 atoms): 102 to 106 s each on 60 vCPUs (AMD EPYC)."]}